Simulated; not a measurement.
{"formula": "Mg6CdZnO8", "space_group": "P4/mmm", "property": "point defect", "of": {"defect": "Cd vacancy"}, "method": {"name": "HSE06 supercell at one k-point, with the atoms held where r²SCAN left them after a search in PBEsol, and corrected for its size", "program": "VASP 6.6.1, with our DFT code for the band gap and the permittivities, and pydefect 0.10.1 for the correction", "known_error": "This sort of defect wasn't checked systematically, but donors' levels deeper than 0.1 eV were 0.3 eV from measured ones on average, and anion vacancies' 0.5 eV; it binds localised holes less deeply than our study in r²SCAN, by up to 2 eV in the widest gaps."}, "notes": ["Charges from +2 to −2 were calculated, in a supercell of 80 atoms whose images lie 9.6 Å apart. There, at one mean-value k-point, away from Γ, VASP relaxed 20 defect structures with PBEsol, and then, with r²SCAN, the best at each charge that the defect held. A relaxation stops, often at its first step in the second functional, once it is predicted to gain under 4 meV more in the first or 8 meV in the second, and that gain is counted. One that runs out of steps may have up to 50 meV left. The size correction (after Kumagai and Oba) uses a static permittivity of 12.9 to 15.3 by axis.", "At a charge of 0 or above, the vacancy's holes can bond the anions around it in many ways. So further starting structures brought those anions together, or moved one towards the empty site. The most promising new structures, if any, were also relaxed in r²SCAN, and count where it finds them clearly lower. A still lower one isn't ruled out.", "The remaining notes are on the crystal's structure and ground state.", "The gap of an oxide of Zn, Cd, In or tetravalent Sn in r²SCAN is often half the real one."], "caution": "Some of these results are doubtful; see the notes after them.", "values": {"host_band_gap_eV": 2.96, "stable_charges": null, "transition_levels": [{"charges": "0/-1", "above_valence_band_eV": null, "below_conduction_band_eV": null}, {"charges": "-1/-2", "above_valence_band_eV": null, "below_conduction_band_eV": null}]}, "structure": {"cell": {"a": 4.32, "c": 8.57}, "sites": [["Mg", "1a", 0, 0, 0], ["Mg", "1b", 0, 0, 0.5], ["Mg", "4i", 0, 0.5, 0.2565], ["Cd", "1c", 0.5, 0.5, 0], ["Zn", "1d", 0.5, 0.5, 0.5], ["O", "2e", 0, 0.5, 0.5], ["O", "2f", 0, 0.5, 0], ["O", "2g", 0, 0, 0.25], ["O", "2h", 0.5, 0.5, 0.2651]], "relaxed_in": "r²SCAN", "starting_structure": "a calculated one from the Materials Project"}, "ground_state": {"method": "r²SCAN", "program": "our DFT code", "energy_above_hull_meV_per_atom": 79, "magnetic_order": "none"}, "notes_on_the_results": {"notes": ["VASP then ran HSE06 on two of the defect's structures and on the perfect cell, with the atoms held. Those are the states that were stable in r²SCAN or might become so, and the hybrid hasn't tested any other charge. The valence-band top is the perfect cell's highest level, moved by r²SCAN's step from its k-point to the true top, and the gap of 3.0 eV is HSE06's by our DFT code.", "As the Fermi level rises through the gap, the defect's charge seems to go from 0 to −1, then −2. (0/−1) isn't settled: at a charge of 0, a further hole may well be held like the one before it, but this method can't show by how much. (−1/−2) isn't settled: at a charge of −1, the study in r²SCAN, with self-interaction taken out, traps its hole, and the hybrid binds it less than that study does, and by under 0.6 eV if at all, on a structure from that study. It isn't known whether the defect can turn positive.", "Counting from the valence-band top, the study from r²SCAN's energies, in the same gap, has (0/−1) not settled; (−1/−2) at 0.36 eV. That study's energy at a charge of −1 isn't plain r²SCAN's, whose self-interaction tends to spread a carrier. The trapped hole's energy is taken from its orbital, as calculated in the same structure without that carrier.", "At a charge of −2, its 6 nearest O (at first 2.16 to 2.27 Å away) move by under 0.05 Å on average.", "In HSE06 some of the charge is in a band at a charge of −1, so that state is left out.", "With self-interaction taken out, the study in r²SCAN traps a hole 0.36 eV from the valence-band top, at a charge of −1. Methods can differ by half an eV or more on such a carrier, even on one structure.", "These further numbers aren't settled. A state at a charge of −1 isn't counted, since some of the charge is in a band. If it is counted, then by HSE06's own states, at −1 and −2, (−1/−2) lies 0.27 eV inside the valence band. The energy of so spread a hole depends on the cell. At its one k-point, the perfect crystal's highest filled level lies 0.37 eV below the valence-band top, and the hole gains up to 0.16 eV by exchange with itself.", "HSE06 often makes so wide a gap too narrow, by a few tenths of an eV or, in the widest, by over 2 eV, so levels may lie further from one edge or both than is given, and one just inside the true gap may be missed.", "Another form of this crystal is 1 meV per atom lower, so this one may be unstable to a distortion that this supercell can't hold."]}, "run_times": {"this_property": ["Our DFT code, r²SCAN single point (16 atoms, 64 k-points): 8 s on 4 vCPUs (Intel Xeon).", "Our DFT code, HSE06 single point (16 atoms, 64 k-points): 21 s on 16 vCPUs (Intel Xeon).", "Our DFT code, r²SCAN single point with band energies (16 atoms, 128 k-points, bands at 4 k-points): 10 s on 4 vCPUs (Intel Xeon).", "Our DFT code, r²SCAN DFPT Γ-point phonons, permittivity and Born charges with their ground state (16 atoms, 64 k-points, further k-points of its own for the field's response): 37 s on 16 vCPUs (AMD EPYC).", "pydefect, finite-size charge corrections, 22 runs: 2 to 5 s each on 4 vCPUs, summing to 62 s.", "Its runs, timed or not, include those on the perfect crystal, and the semilocal search for the defect's structures."]}}